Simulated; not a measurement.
{"material": "Ni₂B on Ge(111)", "family": "metallic compounds on silicon and germanium", "design": {"semiconductor": "Ge", "face": "(111)", "contact": "Ni2B"}, "name": "Ni₂B on Ge(111)", "semiconductor": "Ge", "semiconductor_face": "(111)", "contact": "Ni2B", "contact_structure": "relaxed from COD 1511265", "contact_space_group": "I4/mcm", "spin": "none, so any magnetic order is left out", "terminating_element": null, "segregated_element": null, "method": "Periodic cells of alternating semiconductor and contact, each with two interfaces and its own orientation of the contact, which takes the strain. The learned potential PET-MAD chose each cell's endings and arrangement. Our DFT code then relaxed all but the semiconductor's middle in r²SCAN (PAW, 480 eV). A barrier joins r²SCAN's Fermi level to the bulk's HSE06 band edges through the electrostatic potential in that middle, with spin–orbit coupling in the valence edge. It and the interface energy are means of the cell's two interfaces. The interface energy is against the bulk semiconductor and the strained contact, whose strain energy is the learned potential's, at the chemical potentials given, which are in the middle of any range that is left free, and against the pure element for any added atoms. That with no reservoir has each cell at the potentials that favour it least, of those that the two crystals allow. A relaxation has settled once its forces are under 0.12 eV/Å and the next step promises under 0.03 eV, or once they are under 0.35 eV/Å and two steps have gained under 0.03 eV.", "check_against_measurements": {"summary": "This method failed its comparison with measurements on such contacts. Against published barriers of 12 compound contacts on Si and Ge, half of them sputtered nitrides and most with one reading, it was 0.30 eV off (root mean square). The difference between two contacts was 0.36 eV off, which is worse than the 0.26 eV of predicting none, and had the right sign in only 7 of 18 pairs that differ by 0.2 eV or more. Three of the nitrides, including the worst miss, had an amorphous layer at the interface, which the calculation lacks, but it fails without them too. SiGe and interface energies are unchecked. So these values are this method's, and aren't known to be a real contact's.", "properties": {}}, "known_limit": "In the comparison with measurements, six of the seven contacts on Ge whose electron barriers were calculated under 0.35 eV measure 0.49 to 0.60 eV. So a low calculated electron barrier on Ge, or a high one for holes, is probably not a real contact's.", "notes": ["every interface is clean and at 0 K; the search lets the outer 3 to 4 Å of each crystal mix, which for a reactive metal can take up most or all of the contact, as that may be only 11 Å thick", "the search is short and can miss the lowest arrangement, and the barriers have no image lowering or band bending", "the k-mesh is shifted to leave out the zone's centre, so states at a band's very edge aren't sampled; a negative barrier means that the Fermi level lies in the band, and its size is rough", "VASP supplied the band edges' small steps from the k-mesh to the true extrema, and the spin–orbit shift"], "caution": "Some of these results are doubtful; see the notes after them.", "electron_barrier_eV": 0.61, "hole_barrier_eV": 0.05, "hse06_band_gap_eV": 0.65, "interface_energy_J_per_m2": 0.66, "interface_energy_with_no_reservoir_J_per_m2": 0.9, "values_are": "means over the cells", "cells_without_a_result": 0, "barrier_standard_error_eV": 0.07, "barrier_standard_error_is": "from the 0.14 eV by which such a contact's cells usually scatter", "chemical_potentials_against_the_elements_eV": {"Ge": 0.0, "Ni": -0.22, "B": -0.43}, "cells": [{"contact_face": "(110)", "contact_strains_percent": [-0.2, -4.8], "area_angstrom2": 41.8, "formula": "B24Ge43Ni53", "electron_barrier_eV": 0.55, "hole_barrier_eV": 0.1, "interface_energy_J_per_m2": 0.34, "rough_electron_barriers_at_the_semiconductors_upper_and_lower_faces_from_the_field_in_its_middle_eV": [0.65, 0.44], "k_mesh": [4, 4, 1], "largest_force_eV_per_angstrom": 0.034, "relaxation_settled": true, "thickest_mixed_layer_angstrom": 0.0, "contact_atoms": 77, "contact_atoms_over_3.6_angstrom_from_the_semiconductors": 47, "structure_from_the_learned_potential": {"lattice_angstrom": [[0.0, 6.951, 0.0], [-6.02, -3.476, 0.0], [-2.042, -3.501, 38.73]], "species": ["Ni", "Ni", "Ni", "B", "B", "B", "B", "B", "B", "Ni", "Ni", "Ni", "Ni", "Ni", "Ni", "Ni", "Ni", "Ge", "Ge", "Ge", "Ge", "Ge", "Ge", "Ge", "Ge", "Ge", "Ge", "Ge", "Ge", "Ge", "Ge", "Ge", "Ge", "Ge", "Ge", "Ge", "Ge", "Ge", "Ge", "Ge", "Ge", "Ge", "Ge", "Ge", "Ge", "Ge", "Ge", "Ge", "Ge", "Ge", "Ge", "Ge", "Ge", "Ge", "Ge", "Ge", "Ge", "Ge", "Ge", "Ge", "Ni", "Ni", "Ni", "Ni", "Ni", "Ni", "Ni", "Ni", "Ni", "B", "B", "B", "B", "B", "B", "Ni", "Ni", "Ni", "Ni", "Ni", "Ni", "Ni", "Ni", "Ni", "Ni", "Ni", "Ni", "B", "B", "B", "B", "B", "B", "Ni", "Ni", "Ni", "Ni", "Ni", "Ni", "Ni", "Ni", "Ni", "Ni", "Ni", "Ni", "B", "B", "B", "B", "B", "B", "Ni", "Ni", "Ni", "Ni", "Ni", "Ni", "Ni", "Ni", "Ni"], "cartesian_positions_angstrom": [[-4.972, 1.765, -14.672], [-0.968, 1.76, -14.651], [-2.977, -1.715, -14.65], [-3.995, 3.493, -14.127], [-2.987, 1.748, -14.127], [-5.979, 0.006, -14.051], [-0.979, 5.249, -14.053], [-4.99, -1.75, -14.044], [-2.006, 0.032, -14.043], [-2.01, 3.476, -13.402], [-6.0, -3.471, -13.374], [-4.0, 0.02, -13.37], [-5.911, 1.225, -12.329], [-2.138, 1.274, -12.296], [-3.983, 4.458, -12.294], [-5.984, -1.162, -12.203], [-1.994, -1.127, -12.202], [-4.053, 2.29, -11.454], [-1.691, 3.656, -11.078], [-0.336, 0.212, -11.05], [-3.996, -0.404, -11.048], [-1.989, 3.485, -8.63], [-0.002, 0.007, -8.615], [-4.007, -0.006, -8.612], [-6.015, 1.161, -7.792], [-2.001, 1.166, -7.793], [-4.004, -2.318, -7.792], [-2.007, 1.158, -5.325], [-4.013, -2.317, -5.325], [0.0, 4.634, -5.325], [0.0, 2.317, -4.506], [-2.007, 5.793, -4.506], [-4.013, 2.317, -4.506], [0.0, 2.317, -2.048], [-2.007, -1.158, -2.048], [-4.013, 2.317, -2.048], [-4.013, 0.0, -1.229], [0.0, 6.951, -1.229], [-2.007, 3.476, -1.229], [-4.013, 0.0, 1.229], [0.0, 0.0, 1.229], [-2.007, 3.476, 1.229], [-2.007, 1.158, 2.048], [-4.013, 4.634, 2.048], [0.0, 4.634, 2.048], [-2.007, 1.158, 4.506], [-4.013, -2.317, 4.506], [0.0, 4.634, 4.506], [0.0, 2.317, 5.325], [-2.007, 5.793, 5.325], [-4.013, 2.317, 5.325], [-6.025, -1.159, 7.79], [-2.013, 5.792, 7.79], [-4.019, 2.318, 7.79], [-2.013, 3.474, 8.612], [-0.007, 6.951, 8.612], [-4.019, 0.0, 8.612], [-2.016, 3.478, 11.07], [-0.009, 0.002, 11.07], [-4.022, 0.002, 11.07], [-4.026, 4.632, 12.168], [-2.02, 1.156, 12.168], [-0.013, 4.632, 12.168], [-4.019, 2.318, 12.189], [-6.026, -1.158, 12.188], [-2.013, 5.794, 12.189], [-2.017, 3.474, 13.349], [-4.023, -0.001, 13.349], [-0.01, 6.95, 13.349], [-4.024, 3.476, 13.984], [-0.011, 3.476, 13.983], [-2.017, 0.0, 13.984], [-5.027, -1.739, 13.984], [-1.014, 5.212, 13.984], [-3.02, 1.736, 13.984], [-1.014, 1.736, 14.592], [-5.027, 1.736, 14.592], [-3.02, 5.212, 14.592], [-3.025, 0.574, 15.76], [-1.018, 4.049, 15.76], [-5.032, 4.049, 15.76], [-3.014, 2.898, 15.761], [-1.007, 6.374, 15.761], [-5.02, -0.578, 15.761], [-5.026, 1.735, 16.936], [-3.019, 5.211, 16.936], [-1.013, 1.735, 16.936], [-3.02, 1.734, 17.545], [-1.014, 5.21, 17.544], [-5.027, -1.741, 17.543], [-4.025, 3.472, 17.545], [-2.018, -0.002, 17.546], [-0.011, 3.473, 17.544], [-2.016, 3.472, 18.154], [-0.01, 6.948, 18.154], [-4.022, -0.003, 18.155], [-4.026, 2.31, 19.329], [-2.02, 5.786, 19.329], [-0.014, 2.309, 19.324], [-4.017, 4.633, 19.328], [-2.011, 1.157, 19.332], [-6.024, 1.158, 19.328], [-0.008, 6.944, 20.5], [-4.019, -0.003, 20.501], [-2.018, 3.472, 20.5], [-4.02, 3.467, 21.108], [-2.015, -0.007, 21.118], [-0.011, 3.472, 21.1], [-5.027, -1.745, 21.101], [-3.021, 1.734, 21.118], [-1.015, 5.213, 21.108], [-3.019, 5.209, 21.725], [-1.014, 1.731, 21.714], [-5.025, 1.732, 21.726], [-5.037, 4.041, 22.88], [-3.018, 0.572, 22.911], [-1.024, 4.041, 22.879], [-5.014, -0.579, 22.872], [-3.018, 2.898, 22.91], [-1.004, 6.363, 22.911]]}, "structure_relaxed_in_r2scan": {"lattice_angstrom": [[0.0, 6.951, 0.0], [-6.02, -3.476, 0.0], [-2.042, -3.5, 38.707]], "species": ["Ni", "Ni", "Ni", "B", "B", "B", "B", "B", "B", "Ni", "Ni", "Ni", "Ni", "Ni", "Ni", "Ni", "Ni", "Ge", "Ge", "Ge", "Ge", "Ge", "Ge", "Ge", "Ge", "Ge", "Ge", "Ge", "Ge", "Ge", "Ge", "Ge", "Ge", "Ge", "Ge", "Ge", "Ge", "Ge", "Ge", "Ge", "Ge", "Ge", "Ge", "Ge", "Ge", "Ge", "Ge", "Ge", "Ge", "Ge", "Ge", "Ge", "Ge", "Ge", "Ge", "Ge", "Ge", "Ge", "Ge", "Ge", "Ni", "Ni", "Ni", "Ni", "Ni", "Ni", "Ni", "Ni", "Ni", "B", "B", "B", "B", "B", "B", "Ni", "Ni", "Ni", "Ni", "Ni", "Ni", "Ni", "Ni", "Ni", "Ni", "Ni", "Ni", "B", "B", "B", "B", "B", "B", "Ni", "Ni", "Ni", "Ni", "Ni", "Ni", "Ni", "Ni", "Ni", "Ni", "Ni", "Ni", "B", "B", "B", "B", "B", "B", "Ni", "Ni", "Ni", "Ni", "Ni", "Ni", "Ni", "Ni", "Ni"], "cartesian_positions_angstrom": [[-4.978, 1.765, -14.658], [-0.97, 1.749, -14.652], [-2.984, -1.71, -14.648], [-3.988, 3.496, -14.11], [-2.983, 1.753, -14.112], [-5.981, -0.0, -14.046], [-0.984, 5.258, -14.042], [-4.987, -1.748, -14.031], [-2.003, 0.033, -14.029], [-1.997, 3.484, -13.398], [-5.995, -3.47, -13.344], [-4.005, 0.023, -13.352], [-5.926, 1.211, -12.31], [-2.158, 1.289, -12.268], [-3.976, 4.438, -12.27], [-5.986, -1.16, -12.21], [-1.999, -1.122, -12.207], [-4.082, 2.281, -11.461], [-1.7, 3.644, -11.062], [-0.359, 0.228, -11.03], [-3.984, -0.417, -11.031], [-2.0, 3.479, -8.625], [0.003, 0.003, -8.608], [-4.011, 0.003, -8.609], [-6.014, 1.152, -7.791], [-1.991, 1.157, -7.788], [-3.996, -2.318, -7.79], [-2.007, 1.158, -5.325], [-4.013, -2.317, -5.325], [0.0, 4.634, -5.325], [0.0, 2.317, -4.506], [-2.007, 5.793, -4.506], [-4.013, 2.317, -4.506], [0.0, 2.317, -2.048], [-2.007, -1.158, -2.048], [-4.013, 2.317, -2.048], [-4.013, 0.0, -1.229], [0.0, 6.951, -1.229], [-2.007, 3.476, -1.229], [-4.013, 0.0, 1.229], [0.0, 0.0, 1.229], [-2.007, 3.476, 1.229], [-2.007, 1.158, 2.048], [-4.013, 4.634, 2.048], [0.0, 4.634, 2.048], [-2.007, 1.158, 4.506], [-4.013, -2.317, 4.506], [0.0, 4.634, 4.506], [0.0, 2.317, 5.325], [-2.007, 5.793, 5.325], [-4.013, 2.317, 5.325], [-6.029, -1.156, 7.791], [-2.016, 5.795, 7.791], [-4.023, 2.32, 7.791], [-2.007, 3.473, 8.601], [-0.001, 6.949, 8.601], [-4.014, -0.002, 8.601], [-2.016, 3.472, 11.043], [-0.009, -0.003, 11.043], [-4.023, -0.005, 11.043], [-4.022, 4.631, 12.175], [-2.016, 1.155, 12.176], [-0.009, 4.631, 12.176], [-4.017, 2.314, 12.202], [-6.024, -1.162, 12.202], [-2.01, 5.789, 12.204], [-2.012, 3.472, 13.35], [-4.019, -0.003, 13.349], [-0.006, 6.948, 13.349], [-4.02, 3.475, 13.97], [-0.006, 3.475, 13.97], [-2.014, -0.001, 13.97], [-5.021, -1.742, 13.972], [-1.008, 5.209, 13.972], [-3.015, 1.734, 13.972], [-1.011, 1.734, 14.601], [-5.024, 1.734, 14.602], [-3.018, 5.21, 14.603], [-3.018, 0.576, 15.754], [-1.012, 4.052, 15.754], [-5.025, 4.051, 15.755], [-3.017, 2.893, 15.756], [-1.01, 6.37, 15.755], [-5.023, -0.583, 15.754], [-5.025, 1.735, 16.935], [-3.018, 5.21, 16.936], [-1.011, 1.735, 16.934], [-3.017, 1.733, 17.541], [-1.012, 5.21, 17.541], [-5.025, -1.742, 17.54], [-4.021, 3.471, 17.54], [-2.014, -0.004, 17.54], [-0.008, 3.472, 17.54], [-2.015, 3.471, 18.151], [-0.008, 6.948, 18.152], [-4.021, -0.003, 18.15], [-4.022, 2.312, 19.323], [-2.017, 5.786, 19.325], [-0.013, 2.311, 19.319], [-4.019, 4.634, 19.32], [-2.013, 1.155, 19.322], [-6.023, 1.159, 19.32], [-0.008, 6.945, 20.498], [-4.019, -0.002, 20.496], [-2.015, 3.474, 20.496], [-4.019, 3.468, 21.101], [-2.014, -0.004, 21.111], [-0.011, 3.474, 21.092], [-5.026, -1.744, 21.093], [-3.019, 1.736, 21.109], [-1.013, 5.213, 21.1], [-3.019, 5.21, 21.715], [-1.017, 1.731, 21.71], [-5.025, 1.734, 21.717], [-5.029, 4.044, 22.876], [-3.021, 0.576, 22.9], [-1.021, 4.051, 22.876], [-5.02, -0.585, 22.858], [-3.017, 2.891, 22.902], [-1.01, 6.364, 22.902]]}}, {"contact_face": "(112)", "contact_strains_percent": [-0.2, -1.4], "area_angstrom2": 55.8, "formula": "B26Ge56Ni57", "electron_barrier_eV": 0.69, "hole_barrier_eV": -0.03, "interface_energy_J_per_m2": 0.83, "rough_electron_barriers_at_the_semiconductors_upper_and_lower_faces_from_the_field_in_its_middle_eV": [0.53, 0.84], "k_mesh": [4, 4, 1], "largest_force_eV_per_angstrom": 0.039, "relaxation_settled": true, "thickest_mixed_layer_angstrom": 0.5, "contact_atoms": 83, "contact_atoms_over_3.6_angstrom_from_the_semiconductors": 46, "structure_from_the_learned_potential": {"lattice_angstrom": [[8.027, 0.0, 0.0], [-4.013, 6.951, 0.0], [0.441, -0.209, 35.885]], "species": ["Ni", "Ni", "B", "Ni", "B", "B", "B", "Ni", "Ni", "Ni", "Ni", "Ni", "B", "B", "B", "B", "Ni", "Ni", "Ni", "Ni", "Ni", "Ni", "Ge", "Ge", "Ni", "Ni", "Ni", "Ge", "Ge", "Ge", "Ge", "Ge", "Ge", "Ge", "Ge", "Ge", "Ge", "Ge", "Ge", "Ge", "Ge", "Ge", "Ge", "Ge", "Ge", "Ge", "Ge", "Ge", "Ge", "Ge", "Ge", "Ge", "Ge", "Ge", "Ge", "Ge", "Ge", "Ge", "Ge", "Ge", "Ge", "Ge", "Ge", "Ge", "Ge", "Ge", "Ge", "Ge", "Ge", "Ge", "Ge", "Ge", "Ge", "Ge", "Ge", "Ge", "Ge", "Ge", "Ge", "Ge", "Ge", "Ni", "Ni", "Ni", "Ni", "B", "B", "Ni", "Ni", "Ni", "Ni", "B", "B", "B", "B", "Ni", "Ni", "Ni", "Ni", "Ni", "Ni", "Ni", "Ni", "Ni", "Ni", "B", "B", "B", "B", "Ni", "Ni", "Ni", "Ni", "Ni", "Ni", "Ni", "Ni", "B", "B", "B", "B", "Ni", "Ni", "Ni", "Ni", "Ni", "Ni", "Ni", "Ni", "B", "B", "B", "B", "Ni", "Ni", "Ni", "Ni", "Ni", "Ni"], "cartesian_positions_angstrom": [[0.103, 3.802, -14.812], [2.14, 4.957, -14.813], [5.64, 0.025, -14.753], [4.144, 1.508, -14.791], [-1.379, 5.252, -14.727], [3.638, 3.501, -14.725], [0.631, 1.764, -14.724], [2.098, 0.337, -14.771], [6.629, 1.786, -14.286], [4.63, 5.251, -14.275], [0.1, 6.189, -13.511], [2.072, 2.721, -13.479], [0.043, 2.611, -13.136], [-1.965, 6.106, -13.104], [5.193, 0.963, -13.099], [3.171, 4.43, -13.097], [2.549, 6.384, -12.924], [-1.241, 4.154, -12.842], [4.504, 2.853, -12.794], [0.776, 0.736, -12.73], [6.654, 1.861, -11.914], [4.578, 5.326, -11.908], [0.787, 4.834, -11.682], [2.804, 1.484, -11.595], [-1.234, 6.131, -11.245], [4.895, 0.286, -11.19], [2.746, 3.767, -11.163], [5.617, 3.641, -10.789], [7.486, 0.051, -10.785], [-0.011, 6.878, -8.918], [2.104, 3.473, -8.886], [-0.003, 0.028, -8.427], [-1.991, 3.48, -8.412], [2.093, 1.187, -7.85], [0.112, 4.622, -7.84], [5.93, 1.115, -7.767], [3.981, 4.626, -7.741], [2.007, 1.158, -5.325], [0.0, 4.634, -5.325], [6.02, 1.158, -5.325], [4.013, 4.634, -5.325], [4.013, 2.317, -4.506], [2.007, 5.793, -4.506], [0.0, 2.317, -4.506], [-2.007, 5.793, -4.506], [4.013, 2.317, -2.048], [2.007, 5.793, -2.048], [0.0, 2.317, -2.048], [-2.007, 5.793, -2.048], [-2.007, 3.476, -1.229], [-4.013, 6.951, -1.229], [2.007, 3.476, -1.229], [0.0, 6.951, -1.229], [6.02, 3.476, 1.229], [4.013, 6.951, 1.229], [2.007, 3.476, 1.229], [0.0, 6.951, 1.229], [0.0, 4.634, 2.048], [2.007, 1.158, 2.048], [4.013, 4.634, 2.048], [6.02, 1.158, 2.048], [0.0, 4.634, 4.506], [2.007, 1.158, 4.506], [4.013, 4.634, 4.506], [6.02, 1.158, 4.506], [2.007, 5.793, 5.325], [4.013, 2.317, 5.325], [-2.007, 5.793, 5.325], [0.0, 2.317, 5.325], [-1.967, 5.76, 7.779], [0.065, 2.304, 7.782], [1.951, 5.831, 7.796], [3.931, 2.387, 7.821], [6.049, 3.409, 8.53], [4.034, 6.899, 8.532], [3.969, 0.079, 8.655], [1.95, 3.574, 8.786], [4.075, 6.372, 10.913], [-1.591, 3.104, 10.917], [3.882, 0.165, 11.152], [1.76, 3.836, 11.352], [4.231, 4.063, 11.873], [0.332, 1.806, 11.881], [6.2, 0.703, 11.968], [-1.752, 5.372, 11.981], [1.756, 0.384, 12.095], [4.75, 2.12, 12.094], [2.779, 2.072, 12.451], [0.76, 5.575, 12.591], [4.169, 6.503, 13.189], [-1.756, 3.084, 13.191], [1.187, 1.292, 13.742], [4.249, 3.063, 13.741], [2.195, 6.521, 13.755], [-0.779, 4.802, 13.759], [2.742, 4.506, 13.766], [0.689, 3.322, 13.768], [4.733, 1.017, 13.841], [-1.296, 6.808, 13.847], [7.211, 1.334, 14.417], [5.219, 4.819, 14.418], [2.693, 2.222, 14.94], [0.684, 5.704, 15.004], [3.155, 5.992, 15.606], [5.178, 2.541, 15.624], [5.686, 0.506, 15.635], [3.671, 3.963, 15.551], [-1.332, 5.722, 15.636], [0.696, 2.245, 15.554], [-0.803, 3.707, 15.61], [1.175, 0.229, 15.628], [1.682, 3.976, 16.236], [3.673, 0.526, 16.251], [5.145, 4.899, 16.807], [7.176, 1.435, 16.806], [-0.382, 5.196, 17.442], [1.623, 1.724, 17.434], [-1.883, 6.647, 17.443], [0.13, 3.177, 17.444], [3.146, 4.919, 17.444], [5.16, 1.445, 17.439], [3.66, 2.898, 17.432], [1.656, 6.368, 17.439], [6.15, 3.186, 18.045], [4.146, 6.663, 18.05], [1.609, 4.101, 18.644], [3.61, 0.633, 18.654], [4.1, 4.383, 19.247], [6.099, 0.907, 19.254], [2.595, 5.844, 19.262], [4.6, 2.371, 19.256], [-0.397, 4.116, 19.258], [1.61, 0.647, 19.265], [0.121, 2.085, 19.251], [-1.882, 5.571, 19.266], [2.6, 2.388, 19.941], [0.59, 5.862, 19.932], [6.09, 3.293, 20.424], [4.084, 6.763, 20.432]]}, "structure_relaxed_in_r2scan": {"lattice_angstrom": [[8.027, 0.0, 0.0], [-4.013, 6.951, 0.0], [0.436, -0.236, 35.848]], "species": ["Ni", "Ni", "B", "Ni", "B", "B", "B", "Ni", "Ni", "Ni", "Ni", "Ni", "B", "B", "B", "B", "Ni", "Ni", "Ni", "Ni", "Ni", "Ni", "Ge", "Ge", "Ni", "Ni", "Ni", "Ge", "Ge", "Ge", "Ge", "Ge", "Ge", "Ge", "Ge", "Ge", "Ge", "Ge", "Ge", "Ge", "Ge", "Ge", "Ge", "Ge", "Ge", "Ge", "Ge", "Ge", "Ge", "Ge", "Ge", "Ge", "Ge", "Ge", "Ge", "Ge", "Ge", "Ge", "Ge", "Ge", "Ge", "Ge", "Ge", "Ge", "Ge", "Ge", "Ge", "Ge", "Ge", "Ge", "Ge", "Ge", "Ge", "Ge", "Ge", "Ge", "Ge", "Ge", "Ge", "Ge", "Ge", "Ni", "Ni", "Ni", "Ni", "B", "B", "Ni", "Ni", "Ni", "Ni", "B", "B", "B", "B", "Ni", "Ni", "Ni", "Ni", "Ni", "Ni", "Ni", "Ni", "Ni", "Ni", "B", "B", "B", "B", "Ni", "Ni", "Ni", "Ni", "Ni", "Ni", "Ni", "Ni", "B", "B", "B", "B", "Ni", "Ni", "Ni", "Ni", "Ni", "Ni", "Ni", "Ni", "B", "B", "B", "B", "Ni", "Ni", "Ni", "Ni", "Ni", "Ni"], "cartesian_positions_angstrom": [[0.11, 3.798, -14.794], [2.148, 4.965, -14.807], [5.648, 0.026, -14.733], [4.153, 1.509, -14.783], [-1.372, 5.252, -14.731], [3.642, 3.497, -14.729], [0.639, 1.766, -14.724], [2.102, 0.335, -14.774], [6.634, 1.792, -14.257], [4.627, 5.256, -14.257], [0.096, 6.193, -13.518], [2.077, 2.716, -13.486], [0.062, 2.614, -13.116], [-1.957, 6.102, -13.112], [5.196, 0.955, -13.1], [3.177, 4.411, -13.112], [2.51, 6.331, -12.845], [-1.24, 4.155, -12.828], [4.494, 2.827, -12.748], [0.777, 0.721, -12.742], [6.671, 1.846, -11.901], [4.586, 5.295, -11.906], [0.755, 4.882, -11.65], [2.769, 1.498, -11.575], [-1.262, 6.146, -11.239], [4.869, 0.34, -11.173], [2.716, 3.787, -11.179], [5.625, 3.607, -10.781], [7.54, 0.037, -10.776], [0.002, 6.882, -8.894], [2.108, 3.468, -8.885], [0.011, 0.027, -8.411], [-1.983, 3.467, -8.405], [2.104, 1.188, -7.848], [0.115, 4.617, -7.845], [5.936, 1.112, -7.768], [3.983, 4.624, -7.75], [2.007, 1.158, -5.325], [0.0, 4.634, -5.325], [6.02, 1.158, -5.325], [4.013, 4.634, -5.325], [4.013, 2.317, -4.506], [2.007, 5.793, -4.506], [0.0, 2.317, -4.506], [-2.007, 5.793, -4.506], [4.013, 2.317, -2.048], [2.007, 5.793, -2.048], [0.0, 2.317, -2.048], [-2.007, 5.793, -2.048], [-2.007, 3.476, -1.229], [-4.013, 6.951, -1.229], [2.007, 3.476, -1.229], [0.0, 6.951, -1.229], [6.02, 3.476, 1.229], [4.013, 6.951, 1.229], [2.007, 3.476, 1.229], [0.0, 6.951, 1.229], [0.0, 4.634, 2.048], [2.007, 1.158, 2.048], [4.013, 4.634, 2.048], [6.02, 1.158, 2.048], [0.0, 4.634, 4.506], [2.007, 1.158, 4.506], [4.013, 4.634, 4.506], [6.02, 1.158, 4.506], [2.007, 5.793, 5.325], [4.013, 2.317, 5.325], [-2.007, 5.793, 5.325], [0.0, 2.317, 5.325], [-1.981, 5.78, 7.783], [0.05, 2.316, 7.79], [1.935, 5.842, 7.799], [3.92, 2.399, 7.822], [6.032, 3.436, 8.525], [4.012, 6.917, 8.528], [3.953, 0.098, 8.65], [1.934, 3.586, 8.778], [4.071, 6.357, 10.907], [-1.582, 3.109, 10.909], [3.869, 0.19, 11.147], [1.748, 3.845, 11.334], [4.227, 4.061, 11.874], [0.335, 1.81, 11.893], [6.212, 0.715, 11.964], [-1.764, 5.368, 11.982], [1.754, 0.387, 12.096], [4.751, 2.123, 12.092], [2.782, 2.075, 12.455], [0.758, 5.584, 12.592], [4.178, 6.515, 13.19], [-1.774, 3.087, 13.189], [1.202, 1.295, 13.745], [4.244, 3.063, 13.75], [2.206, 6.524, 13.762], [-0.783, 4.796, 13.766], [2.746, 4.514, 13.753], [0.686, 3.321, 13.762], [4.74, 1.023, 13.833], [-1.298, 6.808, 13.836], [7.218, 1.344, 14.418], [5.215, 4.822, 14.425], [2.693, 2.219, 14.927], [0.686, 5.708, 14.987], [3.167, 5.986, 15.6], [5.185, 2.531, 15.62], [5.701, 0.494, 15.61], [3.68, 3.959, 15.552], [-1.324, 5.713, 15.623], [0.697, 2.244, 15.568], [-0.804, 3.702, 15.601], [1.182, 0.224, 15.619], [1.682, 3.978, 16.217], [3.676, 0.524, 16.233], [5.16, 4.891, 16.806], [7.181, 1.422, 16.8], [-0.376, 5.189, 17.432], [1.63, 1.718, 17.425], [-1.876, 6.647, 17.427], [0.136, 3.173, 17.421], [3.148, 4.906, 17.432], [5.158, 1.435, 17.437], [3.662, 2.891, 17.41], [1.656, 6.361, 17.419], [6.151, 3.173, 18.044], [4.143, 6.652, 18.041], [1.613, 4.084, 18.628], [3.618, 0.612, 18.632], [4.1, 4.37, 19.227], [6.101, 0.897, 19.237], [2.594, 5.832, 19.239], [4.6, 2.359, 19.244], [-0.393, 4.1, 19.248], [1.612, 0.626, 19.242], [0.118, 2.067, 19.228], [-1.887, 5.55, 19.242], [2.595, 2.367, 19.911], [0.59, 5.846, 19.906], [6.093, 3.272, 20.422], [4.081, 6.747, 20.423]]}}, {"contact_face": "(110)", "contact_strains_percent": [-0.2, -4.8], "area_angstrom2": 97.6, "formula": "B56Ge98Ni128", "electron_barrier_eV": 0.58, "hole_barrier_eV": 0.07, "interface_energy_J_per_m2": 0.63, "rough_electron_barriers_at_the_semiconductors_upper_and_lower_faces_from_the_field_in_its_middle_eV": [0.44, 0.72], "depth_of_the_deepest_atom_whose_bonding_differs_from_the_bulks_angstrom": 4.2, "k_mesh": [4, 4, 1], "largest_force_eV_per_angstrom": 0.084, "relaxation_settled": true, "thickest_mixed_layer_angstrom": 1.3, "contact_atoms": 184, "contact_atoms_over_3.6_angstrom_from_the_semiconductors": 113, "structure_from_the_learned_potential": {"lattice_angstrom": [[-2.007, 10.427, 0.0], [-8.027, -6.951, 0.0], [1.255, -2.703, 38.747]], "species": ["Ni", "Ni", "Ni", "Ni", "Ni", "Ni", "Ni", "B", "B", "B", "B", "B", "B", "B", "B", "B", "B", "B", "B", "B", "B", "Ni", "Ni", "Ni", "Ni", "Ni", "Ni", "Ni", "Ni", "Ni", "Ni", "Ni", "Ni", "Ni", "Ni", "Ni", "Ni", "Ni", "Ni", "Ge", "Ge", "Ge", "Ge", "Ni", "Ge", "Ge", "Ge", "Ni", "Ni", "Ge", "Ge", "Ge", "Ge", "Ge", "Ge", "Ge", "Ge", "Ge", "Ge", "Ge", "Ge", "Ge", "Ge", "Ge", "Ge", "Ge", "Ge", "Ge", "Ge", "Ge", "Ge", "Ge", "Ge", "Ge", "Ge", "Ge", "Ge", "Ge", "Ge", "Ge", "Ge", "Ge", "Ge", "Ge", "Ge", "Ge", "Ge", "Ge", "Ge", "Ge", "Ge", "Ge", "Ge", "Ge", "Ge", "Ge", "Ge", "Ge", "Ge", "Ge", "Ge", "Ge", "Ge", "Ge", "Ge", "Ge", "Ge", "Ge", "Ge", "Ge", "Ge", "Ge", "Ge", "Ge", "Ge", "Ge", "Ge", "Ge", "Ge", "Ge", "Ge", "Ge", "Ge", "Ge", "Ge", "Ge", "Ge", "Ge", "Ge", "Ge", "Ge", "Ge", "Ge", "Ni", "Ni", "Ni", "Ni", "Ge", "Ge", "Ge", "Ge", "Ge", "Ge", "Ge", "Ni", "Ni", "Ni", "Ni", "Ni", "Ni", "Ni", "Ni", "Ni", "Ni", "Ni", "Ni", "Ni", "Ni", "Ni", "Ni", "Ni", "Ni", "Ni", "B", "B", "B", "B", "B", "B", "B", "B", "B", "B", "B", "B", "B", "B", "Ni", "Ni", "Ni", "Ni", "Ni", "Ni", "Ni", "Ni", "Ni", "Ni", "Ni", "Ni", "Ni", "Ni", "Ni", "Ni", "Ni", "Ni", "Ni", "Ni", "Ni", "Ni", "Ni", "Ni", "Ni", "Ni", "Ni", "Ni", "B", "B", "B", "B", "B", "B", "B", "B", "B", "B", "B", "B", "B", "B", "Ni", "Ni", "Ni", "Ni", "Ni", "Ni", "Ni", "Ni", "Ni", "Ni", "Ni", "Ni", "Ni", "Ni", "Ni", "Ni", "Ni", "Ni", "Ni", "Ni", "Ni", "Ni", "Ni", "Ni", "Ni", "Ni", "Ni", "Ni", "B", "B", "B", "B", "B", "B", "B", "B", "B", "B", "B", "B", "B", "B", "Ni", "Ni", "Ni", "Ni", "Ni", "Ni", "Ni", "Ni", "Ni", "Ni", "Ni", "Ni", "Ni", "Ni", "Ni", "Ni", "Ni", "Ni", "Ni", "Ni", "Ni"], "cartesian_positions_angstrom": [[-9.638, 2.738, -14.624], [-3.338, -2.3, -14.617], [-2.17, 5.687, -14.616], [-5.892, 4.176, -14.622], [-6.474, 0.211, -14.592], [-2.758, 1.712, -14.6], [-7.069, -3.749, -14.591], [-3.769, 6.931, -14.058], [-6.182, 2.205, -14.047], [-4.353, 2.949, -14.046], [-1.171, 0.484, -14.039], [-7.354, -5.736, -14.038], [-5.636, 6.172, -14.034], [-1.904, 7.694, -14.004], [-8.053, 1.49, -13.995], [-3.037, -0.29, -13.986], [-7.477, 5.431, -13.988], [-2.496, 3.696, -13.985], [-6.77, -1.765, -13.963], [-4.892, -1.037, -13.969], [-8.646, -2.514, -13.967], [-3.473, 8.925, -13.405], [-7.753, 3.457, -13.389], [-4.068, 4.98, -13.397], [-8.35, -0.506, -13.334], [-4.624, 0.982, -13.329], [-5.195, -3.015, -13.317], [-0.893, 2.425, -13.314], [-2.729, 6.811, -12.287], [-6.833, 1.408, -12.248], [-3.368, 2.795, -12.238], [-6.691, -4.944, -12.244], [-3.693, -1.289, -12.231], [-2.221, 0.633, -12.234], [-9.226, 1.711, -12.232], [-6.261, 5.32, -12.235], [-7.508, -2.683, -12.173], [-1.807, 4.62, -12.201], [-6.027, -0.85, -12.157], [-3.463, 8.942, -11.116], [-7.8, 3.466, -11.105], [-8.276, -0.404, -11.078], [-4.047, 4.925, -11.111], [-5.524, 3.12, -10.983], [-5.282, -3.096, -11.016], [-4.534, 0.849, -11.016], [-1.042, 2.562, -11.002], [-4.858, 7.099, -10.959], [-8.084, -6.606, -10.947], [-4.09, 6.962, -8.74], [-5.984, 3.424, -8.715], [-1.906, 3.397, -8.703], [-8.026, -6.932, -8.666], [-4.065, 0.077, -8.636], [-5.954, -3.443, -8.619], [-8.088, -0.06, -8.615], [-3.967, 4.611, -7.843], [-2.055, 8.101, -7.826], [-7.979, 4.635, -7.811], [-4.004, -2.258, -7.776], [-7.999, -2.361, -7.783], [-6.086, 1.15, -7.774], [-2.014, 1.142, -7.761], [-8.027, -2.317, -5.325], [-2.007, 8.11, -5.325], [-6.02, 1.158, -5.325], [-8.027, 4.634, -5.325], [-2.007, 1.158, -5.325], [-4.013, 4.634, -5.325], [-4.013, -2.317, -5.325], [-6.02, -1.158, -4.506], [-8.027, 2.317, -4.506], [-4.013, 2.317, -4.506], [-6.02, 5.793, -4.506], [-8.027, -4.634, -4.506], [-2.007, 5.793, -4.506], [-2.007, -1.158, -4.506], [-6.02, -1.158, -2.048], [-8.027, 2.317, -2.048], [-4.013, 2.317, -2.048], [-6.02, 5.793, -2.048], [-8.027, -4.634, -2.048], [-2.007, 5.793, -2.048], [-2.007, -1.158, -2.048], [-4.013, 0.0, -1.229], [-6.02, 3.476, -1.229], [-2.007, 3.476, -1.229], [-4.013, 6.951, -1.229], [-6.02, -3.476, -1.229], [-8.027, 0.0, -1.229], [-2.007, 10.427, -1.229], [-4.013, 0.0, 1.229], [-6.02, 3.476, 1.229], [-2.007, 3.476, 1.229], [-4.013, 6.951, 1.229], [-6.02, -3.476, 1.229], [-8.027, 0.0, 1.229], [0.0, 0.0, 1.229], [-2.007, 1.158, 2.048], [-4.013, 4.634, 2.048], [-8.027, -2.317, 2.048], [-2.007, 8.11, 2.048], [-4.013, -2.317, 2.048], [-6.02, 1.158, 2.048], [-8.027, 4.634, 2.048], [-2.007, 1.158, 4.506], [-4.013, 4.634, 4.506], [-8.027, -2.317, 4.506], [-2.007, 8.11, 4.506], [-4.013, -2.317, 4.506], [-6.02, 1.158, 4.506], [-8.027, 4.634, 4.506], [-8.027, -4.634, 5.325], [-2.007, 5.793, 5.325], [-6.02, -1.158, 5.325], [-8.027, 2.317, 5.325], [-2.007, -1.158, 5.325], [-4.013, 2.317, 5.325], [-6.02, 5.793, 5.325], [-5.937, -1.111, 7.699], [-6.076, 5.882, 7.759], [-4.056, 2.408, 7.788], [-8.078, -4.672, 7.808], [-7.979, 2.366, 7.828], [-2.003, -1.165, 7.817], [-2.058, 5.776, 7.883], [-6.111, -3.42, 8.63], [-3.998, 0.076, 8.643], [-7.923, 0.032, 8.626], [-10.011, 3.432, 8.665], [-6.029, 3.631, 8.674], [-4.102, 6.951, 8.729], [-2.019, 3.35, 8.863], [-8.768, -1.809, 9.904], [-6.316, -1.185, 10.047], [-4.289, 0.357, 10.905], [-4.565, 6.532, 10.963], [-5.93, 4.546, 11.044], [-7.059, -3.265, 11.056], [-2.805, 2.227, 11.088], [-6.62, 0.87, 11.108], [-2.295, 6.244, 11.148], [-9.761, 3.268, 11.132], [-3.386, -1.747, 11.168], [-6.208, -5.329, 12.176], [-7.383, 2.887, 12.23], [-7.887, -1.067, 12.234], [-1.381, 4.074, 12.231], [-8.899, 1.109, 12.242], [-5.019, 2.445, 12.252], [-3.731, 4.483, 12.266], [-0.528, 1.859, 12.261], [-2.123, 0.089, 12.289], [-4.616, -3.57, 12.318], [-3.213, 8.275, 12.321], [-5.52, -1.328, 12.38], [-7.065, -3.235, 13.359], [-5.943, 4.694, 13.369], [-2.802, 2.252, 13.396], [-9.695, 3.232, 13.398], [-6.511, 0.754, 13.409], [-2.241, 6.21, 13.423], [-3.362, -1.742, 13.487], [-8.651, -1.984, 14.01], [-5.492, -4.479, 14.024], [-4.377, 3.474, 14.022], [-2.528, 4.237, 14.018], [-6.217, 2.719, 14.026], [-7.368, -5.206, 14.019], [-1.256, 0.998, 14.037], [-6.797, -1.23, 14.044], [-8.114, 1.989, 14.036], [-1.964, 8.187, 14.051], [-5.654, 6.693, 14.103], [-3.096, 0.256, 14.108], [-3.813, 7.447, 14.12], [-4.931, -0.48, 14.126], [-0.918, 2.996, 14.629], [-7.813, 3.973, 14.634], [-8.384, 0.004, 14.64], [-4.11, 5.479, 14.662], [-4.644, 1.477, 14.667], [-5.241, -2.491, 14.676], [-1.502, -0.977, 14.68], [-9.251, 2.161, 15.812], [-1.788, 5.137, 15.804], [-2.367, 1.179, 15.848], [-4.95, 7.618, 15.881], [-5.52, 3.644, 15.814], [-6.096, -0.317, 15.854], [-6.662, -4.297, 15.804], [-6.953, 1.821, 15.812], [-7.518, -2.154, 15.803], [-8.098, -6.12, 15.803], [-2.648, 7.275, 15.854], [-3.222, 3.315, 15.811], [-3.794, -0.663, 15.883], [-6.376, 5.78, 15.843], [-8.385, 0.002, 16.99], [-0.927, 2.985, 16.982], [-1.503, -0.988, 17.018], [-4.083, 5.459, 17.012], [-4.658, 1.498, 17.014], [-5.233, -2.484, 17.015], [-7.812, 3.974, 16.987], [-1.929, 8.2, 17.617], [-2.502, 4.225, 17.598], [-3.076, 0.258, 17.632], [-5.669, 6.697, 17.633], [-6.24, 2.733, 17.603], [-6.818, -1.246, 17.614], [-7.381, -5.21, 17.6], [-8.101, 1.99, 17.602], [-8.671, -1.985, 17.598], [-1.206, 1.001, 17.612], [-3.796, 7.447, 17.633], [-4.373, 3.478, 17.603], [-4.953, -0.495, 17.632], [-5.53, -4.471, 17.616], [-9.668, 3.235, 18.221], [-2.215, 6.208, 18.221], [-2.786, 2.245, 18.219], [-3.368, -1.736, 18.238], [-5.953, 4.715, 18.224], [-6.527, 0.749, 18.221], [-7.1, -3.228, 18.222], [-3.082, 8.366, 19.402], [-3.654, 4.392, 19.388], [-4.228, 0.423, 19.4], [-4.803, -3.554, 19.409], [-7.383, 2.906, 19.391], [-7.955, -1.069, 19.392], [-0.499, 1.912, 19.395], [-8.811, 1.075, 19.391], [-1.356, 4.053, 19.388], [-1.928, 0.082, 19.4], [-4.512, 6.533, 19.407], [-5.086, 2.565, 19.39], [-5.658, -1.411, 19.402], [-6.232, -5.381, 19.4], [-2.22, 6.208, 20.564], [-2.788, 2.237, 20.563], [-3.366, -1.742, 20.579], [-5.953, 4.718, 20.572], [-6.519, 0.747, 20.564], [-7.089, -3.227, 20.573], [-9.671, 3.234, 20.57], [-3.801, 7.449, 21.186], [-4.376, 3.478, 21.167], [-4.948, -0.499, 21.174], [-5.521, -4.469, 21.195], [-8.093, 1.992, 21.172], [-8.662, -1.985, 21.174], [-1.209, 0.997, 21.18], [-1.934, 8.195, 21.172], [-2.506, 4.222, 21.163], [-3.077, 0.249, 21.172], [-5.667, 6.7, 21.196], [-6.238, 2.733, 21.173], [-6.811, -1.244, 21.18], [-7.379, -5.21, 21.192], [-1.5, -0.99, 21.795], [-4.086, 5.464, 21.783], [-4.654, 1.493, 21.777], [-5.23, -2.486, 21.804], [-7.813, 3.98, 21.803], [-8.382, 0.004, 21.778], [-0.926, 2.983, 21.789], [-4.94, 7.61, 22.99], [-5.524, 3.648, 22.962], [-6.087, -0.319, 22.95], [-6.664, -4.296, 22.996], [-9.246, 2.167, 22.945], [-1.789, 5.142, 22.941], [-2.364, 1.167, 22.949], [-2.646, 7.279, 22.952], [-3.22, 3.307, 22.932], [-3.788, -0.676, 22.942], [-6.376, 5.786, 22.991], [-6.945, 1.819, 22.957], [-7.516, -2.149, 22.986], [-8.098, -6.123, 22.988]]}, "structure_relaxed_in_r2scan": {"lattice_angstrom": [[-2.007, 10.427, 0.0], [-8.027, -6.951, 0.0], [1.253, -2.7, 38.717]], "species": ["Ni", "Ni", "Ni", "Ni", "Ni", "Ni", "Ni", "B", "B", "B", "B", "B", "B", "B", "B", "B", "B", "B", "B", "B", "B", "Ni", "Ni", "Ni", "Ni", "Ni", "Ni", "Ni", "Ni", "Ni", "Ni", "Ni", "Ni", "Ni", "Ni", "Ni", "Ni", "Ni", "Ni", "Ge", "Ge", "Ge", "Ge", "Ni", "Ge", "Ge", "Ge", "Ni", "Ni", "Ge", "Ge", "Ge", "Ge", "Ge", "Ge", "Ge", "Ge", "Ge", "Ge", "Ge", "Ge", "Ge", "Ge", "Ge", "Ge", "Ge", "Ge", "Ge", "Ge", "Ge", "Ge", "Ge", "Ge", "Ge", "Ge", "Ge", "Ge", "Ge", "Ge", "Ge", "Ge", "Ge", "Ge", "Ge", "Ge", "Ge", "Ge", "Ge", "Ge", "Ge", "Ge", "Ge", "Ge", "Ge", "Ge", "Ge", "Ge", "Ge", "Ge", "Ge", "Ge", "Ge", "Ge", "Ge", "Ge", "Ge", "Ge", "Ge", "Ge", "Ge", "Ge", "Ge", "Ge", "Ge", "Ge", "Ge", "Ge", "Ge", "Ge", "Ge", "Ge", "Ge", "Ge", "Ge", "Ge", "Ge", "Ge", "Ge", "Ge", "Ge", "Ge", "Ge", "Ge", "Ni", "Ni", "Ni", "Ni", "Ge", "Ge", "Ge", "Ge", "Ge", "Ge", "Ge", "Ni", "Ni", "Ni", "Ni", "Ni", "Ni", "Ni", "Ni", "Ni", "Ni", "Ni", "Ni", "Ni", "Ni", "Ni", "Ni", "Ni", "Ni", "Ni", "B", "B", "B", "B", "B", "B", "B", "B", "B", "B", "B", "B", "B", "B", "Ni", "Ni", "Ni", "Ni", "Ni", "Ni", "Ni", "Ni", "Ni", "Ni", "Ni", "Ni", "Ni", "Ni", "Ni", "Ni", "Ni", "Ni", "Ni", "Ni", "Ni", "Ni", "Ni", "Ni", "Ni", "Ni", "Ni", "Ni", "B", "B", "B", "B", "B", "B", "B", "B", "B", "B", "B", "B", "B", "B", "Ni", "Ni", "Ni", "Ni", "Ni", "Ni", "Ni", "Ni", "Ni", "Ni", "Ni", "Ni", "Ni", "Ni", "Ni", "Ni", "Ni", "Ni", "Ni", "Ni", "Ni", "Ni", "Ni", "Ni", "Ni", "Ni", "Ni", "Ni", "B", "B", "B", "B", "B", "B", "B", "B", "B", "B", "B", "B", "B", "B", "Ni", "Ni", "Ni", "Ni", "Ni", "Ni", "Ni", "Ni", "Ni", "Ni", "Ni", "Ni", "Ni", "Ni", "Ni", "Ni", "Ni", "Ni", "Ni", "Ni", "Ni"], "cartesian_positions_angstrom": [[-9.636, 2.733, -14.606], [-3.346, -2.304, -14.597], [-2.164, 5.69, -14.603], [-5.895, 4.177, -14.607], [-6.48, 0.207, -14.587], [-2.76, 1.709, -14.599], [-7.07, -3.749, -14.583], [-3.775, 6.924, -14.03], [-6.177, 2.199, -14.029], [-4.351, 2.938, -14.029], [-1.173, 0.484, -14.017], [-7.356, -5.733, -14.015], [-5.635, 6.173, -14.011], [-1.897, 7.682, -13.989], [-8.041, 1.48, -13.975], [-3.03, -0.281, -13.971], [-7.48, 5.435, -13.971], [-2.501, 3.685, -13.976], [-6.767, -1.761, -13.946], [-4.895, -1.038, -13.956], [-8.638, -2.509, -13.954], [-3.474, 8.918, -13.413], [-7.751, 3.457, -13.388], [-4.059, 4.969, -13.411], [-8.354, -0.5, -13.31], [-4.613, 0.958, -13.324], [-5.207, -3.023, -13.306], [-0.906, 2.44, -13.309], [-2.744, 6.815, -12.27], [-6.807, 1.435, -12.231], [-3.399, 2.791, -12.22], [-6.711, -4.966, -12.231], [-3.693, -1.288, -12.221], [-2.19, 0.627, -12.225], [-9.218, 1.703, -12.216], [-6.262, 5.337, -12.208], [-7.508, -2.691, -12.174], [-1.812, 4.617, -12.212], [-6.026, -0.845, -12.151], [-3.455, 8.945, -11.117], [-7.791, 3.464, -11.103], [-8.22, -0.381, -11.046], [-4.042, 4.934, -11.126], [-5.516, 3.129, -10.941], [-5.267, -3.092, -10.99], [-4.527, 0.854, -10.989], [-1.048, 2.565, -10.975], [-4.858, 7.114, -10.936], [-8.072, -6.607, -10.919], [-4.099, 6.955, -8.718], [-5.994, 3.424, -8.688], [-1.91, 3.39, -8.689], [-8.036, -6.93, -8.638], [-4.069, 0.07, -8.632], [-5.971, -3.438, -8.619], [-8.093, -0.058, -8.596], [-3.972, 4.604, -7.847], [-2.06, 8.098, -7.829], [-7.989, 4.641, -7.818], [-4.012, -2.266, -7.777], [-8.005, -2.361, -7.784], [-6.085, 1.145, -7.774], [-2.026, 1.137, -7.763], [-8.027, -2.317, -5.325], [-2.007, 8.11, -5.325], [-6.02, 1.158, -5.325], [-8.027, 4.634, -5.325], [-2.007, 1.158, -5.325], [-4.013, 4.634, -5.325], [-4.013, -2.317, -5.325], [-6.02, -1.158, -4.506], [-8.027, 2.317, -4.506], [-4.013, 2.317, -4.506], [-6.02, 5.793, -4.506], [-8.027, -4.634, -4.506], [-2.007, 5.793, -4.506], [-2.007, -1.158, -4.506], [-6.02, -1.158, -2.048], [-8.027, 2.317, -2.048], [-4.013, 2.317, -2.048], [-6.02, 5.793, -2.048], [-8.027, -4.634, -2.048], [-2.007, 5.793, -2.048], [-2.007, -1.158, -2.048], [-4.013, 0.0, -1.229], [-6.02, 3.476, -1.229], [-2.007, 3.476, -1.229], [-4.013, 6.951, -1.229], [-6.02, -3.476, -1.229], [-8.027, 0.0, -1.229], [-2.007, 10.427, -1.229], [-4.013, 0.0, 1.229], [-6.02, 3.476, 1.229], [-2.007, 3.476, 1.229], [-4.013, 6.951, 1.229], [-6.02, -3.476, 1.229], [-8.027, 0.0, 1.229], [0.0, 0.0, 1.229], [-2.007, 1.158, 2.048], [-4.013, 4.634, 2.048], [-8.027, -2.317, 2.048], [-2.007, 8.11, 2.048], [-4.013, -2.317, 2.048], [-6.02, 1.158, 2.048], [-8.027, 4.634, 2.048], [-2.007, 1.158, 4.506], [-4.013, 4.634, 4.506], [-8.027, -2.317, 4.506], [-2.007, 8.11, 4.506], [-4.013, -2.317, 4.506], [-6.02, 1.158, 4.506], [-8.027, 4.634, 4.506], [-8.027, -4.634, 5.325], [-2.007, 5.793, 5.325], [-6.02, -1.158, 5.325], [-8.027, 2.317, 5.325], [-2.007, -1.158, 5.325], [-4.013, 2.317, 5.325], [-6.02, 5.793, 5.325], [-5.919, -1.091, 7.702], [-6.086, 5.878, 7.764], [-4.057, 2.423, 7.79], [-8.071, -4.668, 7.814], [-7.979, 2.365, 7.83], [-1.997, -1.162, 7.821], [-2.087, 5.781, 7.899], [-6.108, -3.409, 8.607], [-3.971, 0.087, 8.634], [-7.894, 0.047, 8.675], [-10.002, 3.433, 8.66], [-6.029, 3.626, 8.676], [-4.119, 6.957, 8.728], [-2.017, 3.333, 8.862], [-8.82, -1.8, 9.859], [-6.336, -1.259, 10.051], [-4.286, 0.368, 10.893], [-4.579, 6.525, 10.963], [-5.925, 4.516, 11.031], [-7.072, -3.305, 11.053], [-2.796, 2.229, 11.08], [-6.623, 0.852, 11.096], [-2.304, 6.249, 11.164], [-9.738, 3.301, 11.112], [-3.397, -1.745, 11.163], [-6.197, -5.326, 12.179], [-7.377, 2.878, 12.249], [-7.871, -1.082, 12.207], [-1.38, 4.085, 12.223], [-8.906, 1.103, 12.241], [-5.011, 2.433, 12.245], [-3.733, 4.483, 12.26], [-0.519, 1.859, 12.263], [-2.134, 0.092, 12.284], [-4.596, -3.564, 12.331], [-3.219, 8.261, 12.326], [-5.502, -1.296, 12.368], [-7.055, -3.228, 13.353], [-5.949, 4.694, 13.374], [-2.789, 2.259, 13.4], [-9.701, 3.223, 13.389], [-6.513, 0.749, 13.414], [-2.232, 6.205, 13.434], [-3.354, -1.738, 13.493], [-8.652, -1.988, 14.007], [-5.498, -4.479, 14.03], [-4.373, 3.472, 14.018], [-2.523, 4.231, 14.018], [-6.208, 2.722, 14.018], [-7.361, -5.211, 14.019], [-1.244, 0.991, 14.036], [-6.794, -1.235, 14.035], [-8.104, 1.993, 14.04], [-1.964, 8.192, 14.05], [-5.65, 6.696, 14.105], [-3.081, 0.255, 14.101], [-3.808, 7.45, 14.114], [-4.93, -0.488, 14.121], [-0.904, 2.986, 14.629], [-7.819, 3.973, 14.638], [-8.383, 0.007, 14.63], [-4.11, 5.478, 14.658], [-4.635, 1.468, 14.66], [-5.237, -2.492, 14.674], [-1.498, -0.978, 14.69], [-9.244, 2.155, 15.807], [-1.788, 5.129, 15.798], [-2.358, 1.172, 15.836], [-4.946, 7.612, 15.873], [-5.514, 3.641, 15.806], [-6.094, -0.322, 15.84], [-6.662, -4.299, 15.804], [-6.95, 1.825, 15.804], [-7.52, -2.151, 15.796], [-8.093, -6.12, 15.806], [-2.646, 7.275, 15.84], [-3.222, 3.31, 15.802], [-3.794, -0.661, 15.871], [-6.38, 5.779, 15.83], [-8.382, 0.001, 16.988], [-0.926, 2.985, 16.987], [-1.501, -0.99, 17.023], [-4.081, 5.454, 17.011], [-4.659, 1.5, 17.014], [-5.232, -2.484, 17.017], [-7.811, 3.972, 16.994], [-1.925, 8.197, 17.612], [-2.501, 4.223, 17.594], [-3.076, 0.256, 17.623], [-5.66, 6.698, 17.624], [-6.238, 2.732, 17.598], [-6.814, -1.245, 17.607], [-7.381, -5.212, 17.599], [-8.096, 1.986, 17.596], [-8.671, -1.985, 17.589], [-1.205, 0.999, 17.607], [-3.792, 7.446, 17.624], [-4.367, 3.479, 17.595], [-4.946, -0.494, 17.621], [-5.525, -4.47, 17.61], [-9.668, 3.231, 18.214], [-2.214, 6.208, 18.21], [-2.786, 2.24, 18.206], [-3.367, -1.737, 18.228], [-5.951, 4.716, 18.211], [-6.524, 0.746, 18.21], [-7.098, -3.228, 18.21], [-3.078, 8.363, 19.395], [-3.651, 4.388, 19.382], [-4.228, 0.418, 19.392], [-4.801, -3.559, 19.399], [-7.382, 2.902, 19.383], [-7.954, -1.072, 19.381], [-0.498, 1.908, 19.388], [-8.812, 1.076, 19.387], [-1.356, 4.055, 19.382], [-1.93, 0.083, 19.392], [-4.513, 6.535, 19.397], [-5.088, 2.568, 19.381], [-5.661, -1.412, 19.396], [-6.235, -5.378, 19.392], [-2.221, 6.207, 20.56], [-2.789, 2.237, 20.556], [-3.368, -1.741, 20.576], [-5.95, 4.719, 20.568], [-6.521, 0.748, 20.56], [-7.092, -3.226, 20.568], [-9.671, 3.235, 20.571], [-3.8, 7.447, 21.177], [-4.374, 3.477, 21.162], [-4.948, -0.496, 21.169], [-5.519, -4.468, 21.188], [-8.091, 1.991, 21.168], [-8.664, -1.981, 21.168], [-1.211, 0.997, 21.172], [-1.934, 8.194, 21.165], [-2.506, 4.225, 21.158], [-3.076, 0.251, 21.164], [-5.664, 6.699, 21.186], [-6.234, 2.732, 21.166], [-6.808, -1.24, 21.169], [-7.377, -5.206, 21.183], [-1.501, -0.992, 21.772], [-4.085, 5.463, 21.769], [-4.655, 1.494, 21.763], [-5.233, -2.485, 21.784], [-7.81, 3.976, 21.783], [-8.383, 0.003, 21.765], [-0.929, 2.985, 21.771], [-4.942, 7.608, 22.974], [-5.525, 3.647, 22.95], [-6.087, -0.321, 22.95], [-6.661, -4.296, 22.985], [-9.248, 2.164, 22.94], [-1.787, 5.141, 22.942], [-2.362, 1.162, 22.937], [-2.652, 7.281, 22.946], [-3.224, 3.311, 22.921], [-3.792, -0.673, 22.938], [-6.379, 5.79, 22.984], [-6.95, 1.824, 22.956], [-7.518, -2.146, 22.962], [-8.098, -6.115, 22.976]]}}, {"contact_face": "(001)", "contact_strains_percent": [-0.2, -4.0], "area_angstrom2": 69.7, "formula": "B36Ge76Ni85", "electron_barrier_eV": 0.61, "hole_barrier_eV": 0.05, "interface_energy_J_per_m2": 0.82, "k_mesh": [4, 4, 1], "largest_force_eV_per_angstrom": 0.057, "relaxation_settled": true, "thickest_mixed_layer_angstrom": 0.5, "contact_atoms": 121, "contact_atoms_over_3.6_angstrom_from_the_semiconductors": 84, "structure_from_the_learned_potential": {"lattice_angstrom": [[0.0, 6.951, 0.0], [-10.033, -3.476, 0.0], [-1.056, -0.033, 38.983]], "species": ["B", "B", "B", "B", "B", "B", "Ni", "Ni", "Ni", "Ni", "Ni", "Ni", "Ni", "Ni", "Ni", "Ni", "Ni", "Ni", "B", "B", "B", "B", "B", "B", "Ni", "Ni", "Ni", "Ni", "Ni", "Ni", "Ni", "Ni", "Ni", "Ni", "Ni", "Ni", "Ge", "Ge", "Ge", "Ge", "Ge", "Ge", "Ge", "Ge", "Ge", "Ge", "Ge", "Ge", "Ge", "Ge", "Ge", "Ge", "Ge", "Ge", "Ge", "Ge", "Ge", "Ge", "Ge", "Ge", "Ge", "Ge", "Ge", "Ge", "Ge", "Ge", "Ge", "Ge", "Ge", "Ge", "Ge", "Ge", "Ge", "Ge", "Ge", "Ge", "Ge", "Ge", "Ge", "Ge", "Ge", "Ge", "Ge", "Ge", "Ge", "Ge", "Ge", "Ge", "Ge", "Ge", "Ge", "Ge", "Ge", "Ge", "Ge", "Ge", "Ge", "Ge", "Ge", "Ge", "Ge", "Ge", "Ge", "Ge", "Ni", "Ge", "Ge", "Ge", "Ge", "Ge", "Ge", "Ge", "Ge", "Ni", "Ni", "Ni", "Ni", "Ni", "Ni", "Ni", "Ni", "Ni", "Ni", "Ni", "Ni", "B", "B", "B", "B", "B", "B", "Ni", "Ni", "Ni", "Ni", "Ni", "Ni", "Ni", "Ni", "Ni", "Ni", "Ni", "Ni", "B", "B", "B", "B", "B", "B", "Ni", "Ni", "Ni", "Ni", "Ni", "Ni", "Ni", "Ni", "Ni", "Ni", "Ni", "Ni", "B", "B", "B", "B", "B", "B", "Ni", "Ni", "Ni", "Ni", "Ni", "Ni", "Ni", "Ni", "Ni", "Ni", "Ni", "Ni", "B", "B", "B", "B", "B", "B", "Ni", "Ni", "Ni", "Ni", "Ni", "Ni", "Ni", "Ni", "Ni", "Ni", "Ni", "Ni"], "cartesian_positions_angstrom": [[-0.329, 5.133, -16.174], [-7.015, -1.82, -16.17], [-3.671, 5.131, -16.173], [-7.02, 1.655, -16.168], [-3.673, 1.65, -16.153], [-0.327, 1.65, -16.153], [-1.997, 4.567, -15.131], [-9.835, -0.081, -15.114], [-4.197, 3.394, -15.112], [-7.539, -0.084, -15.105], [-6.494, 3.391, -15.104], [-5.341, -1.267, -15.095], [-8.692, 2.208, -15.094], [-8.68, -2.375, -15.089], [-5.351, 1.1, -15.09], [-1.998, 2.199, -15.092], [-3.149, -0.09, -15.085], [-0.843, -0.088, -15.071], [-3.681, 1.648, -13.998], [-0.318, 1.648, -13.992], [-7.037, 1.665, -13.985], [-3.675, 5.127, -13.988], [-6.996, -1.811, -13.985], [-0.325, 5.132, -13.982], [-0.803, 3.372, -12.97], [-3.203, 3.37, -12.963], [-8.661, -1.286, -12.949], [-5.371, 2.183, -12.945], [-7.505, 3.428, -12.937], [-6.528, -0.05, -12.938], [-2.005, 5.533, -12.938], [-5.326, 4.658, -12.912], [-8.706, 1.183, -12.91], [-4.123, -0.074, -12.887], [-2.003, 1.145, -12.898], [-9.921, 3.401, -12.85], [-3.827, 1.73, -11.212], [-0.146, 1.805, -11.201], [-2.004, 3.837, -11.047], [-5.344, -0.827, -11.038], [-6.054, 3.44, -11.025], [-8.659, 2.642, -11.028], [-7.952, -0.025, -11.02], [-1.893, -0.298, -10.974], [-4.056, -0.01, -8.832], [-9.987, 3.454, -8.829], [-2.007, 3.5, -8.579], [-5.992, 3.456, -8.549], [-8.04, -0.021, -8.545], [-2.002, 1.127, -7.829], [-8.037, -2.352, -7.783], [-5.999, 1.125, -7.782], [-4.007, 4.679, -7.779], [-10.035, 1.194, -7.78], [-8.027, -2.317, -5.325], [-4.013, 4.634, -5.325], [-6.02, 1.158, -5.325], [0.0, 4.634, -5.325], [-2.007, 1.158, -5.325], [-6.02, -1.158, -4.506], [-2.007, 5.793, -4.506], [-4.013, 2.317, -4.506], [-8.027, 2.317, -4.506], [0.0, 2.317, -4.506], [-6.02, -1.158, -2.048], [-2.007, 5.793, -2.048], [-4.013, 2.317, -2.048], [-8.027, 2.317, -2.048], [0.0, 2.317, -2.048], [-4.013, 0.0, -1.229], [0.0, 6.951, -1.229], [-2.007, 3.476, -1.229], [-6.02, 3.476, -1.229], [-8.027, 0.0, -1.229], [-4.013, 0.0, 1.229], [0.0, 6.951, 1.229], [-2.007, 3.476, 1.229], [-6.02, 3.476, 1.229], [-8.027, 0.0, 1.229], [-2.007, 1.158, 2.048], [-8.027, -2.317, 2.048], [0.0, 4.634, 2.048], [-4.013, 4.634, 2.048], [-6.02, 1.158, 2.048], [-2.007, 1.158, 4.506], [-8.027, -2.317, 4.506], [0.0, 4.634, 4.506], [-4.013, 4.634, 4.506], [-6.02, 1.158, 4.506], [0.0, 2.317, 5.325], [-6.02, -1.158, 5.325], [-8.027, 2.317, 5.325], [-2.007, 5.793, 5.325], [-4.013, 2.317, 5.325], [-8.066, 2.342, 7.76], [-1.991, 5.81, 7.792], [-0.052, 2.317, 7.782], [-6.081, -1.124, 7.809], [-4.042, 2.347, 7.814], [-4.026, 0.002, 8.583], [-8.11, 0.048, 8.622], [-6.068, 3.497, 8.635], [-2.052, 3.54, 8.721], [-0.01, -0.005, 8.737], [-8.557, 0.267, 10.854], [-0.74, 3.308, 11.012], [-3.907, -0.143, 11.077], [-9.476, 2.589, 11.118], [-3.27, 4.222, 11.146], [-5.784, 3.398, 11.142], [-1.574, 0.958, 11.168], [-6.37, 0.832, 11.252], [-8.019, -1.937, 11.42], [-9.735, 1.126, 13.017], [-1.912, 3.381, 13.013], [-9.76, -1.315, 13.05], [-0.862, -0.128, 13.044], [-3.066, 5.625, 13.06], [-3.056, 1.111, 13.06], [-4.272, 3.364, 13.086], [-6.39, 4.614, 13.084], [-5.202, -0.092, 13.085], [-8.558, 3.395, 13.117], [-7.572, -0.094, 13.147], [-6.413, 2.178, 13.153], [-1.388, 5.091, 14.058], [-1.393, 1.618, 14.095], [-4.72, 5.114, 14.124], [-4.729, 1.629, 14.129], [-8.09, 1.624, 14.143], [-8.082, -1.826, 14.155], [-0.882, 3.362, 15.189], [-9.762, 2.169, 15.217], [-1.9, -0.121, 15.208], [-3.062, 2.18, 15.216], [-3.052, 4.555, 15.224], [-9.753, -2.401, 15.227], [-6.4, -1.291, 15.239], [-4.202, -0.11, 15.249], [-5.252, 3.373, 15.256], [-7.555, 3.362, 15.261], [-6.402, 1.066, 15.265], [-8.62, -0.108, 15.273], [-1.389, 1.626, 16.283], [-8.079, -1.849, 16.305], [-8.081, 1.631, 16.312], [-4.731, 1.632, 16.311], [-4.727, 5.104, 16.31], [-1.388, 5.098, 16.303], [-9.747, 1.077, 17.392], [-6.403, 4.554, 17.399], [-3.055, 1.079, 17.389], [-7.553, -0.112, 17.412], [-4.205, 3.365, 17.404], [-0.872, -0.11, 17.383], [-8.601, 3.367, 17.41], [-5.249, -0.109, 17.406], [-1.899, 3.362, 17.375], [-6.404, 2.183, 17.41], [-3.057, 5.654, 17.394], [-9.75, -1.3, 17.395], [-8.077, 1.625, 18.484], [-4.73, 5.102, 18.48], [-1.387, 1.624, 18.473], [-1.386, 5.101, 18.471], [-8.076, -1.849, 18.484], [-4.728, 1.626, 18.482], [-3.056, 4.547, 19.554], [-9.747, -2.402, 19.56], [-6.401, 1.072, 19.565], [-0.869, 3.362, 19.549], [-7.554, 3.362, 19.565], [-4.208, -0.114, 19.564], [-1.902, -0.113, 19.557], [-8.598, -0.112, 19.566], [-5.25, 3.363, 19.561], [-9.748, 2.177, 19.559], [-6.402, -1.298, 19.563], [-3.056, 2.175, 19.558], [-1.386, 5.098, 20.639], [-8.076, -1.852, 20.644], [-4.729, 1.623, 20.642], [-4.729, 5.099, 20.642], [-1.385, 1.623, 20.64], [-8.074, 1.625, 20.645], [-6.399, 4.547, 21.722], [-3.055, 1.075, 21.725], [-9.746, 1.072, 21.72], [-4.208, 3.358, 21.716], [-0.869, -0.113, 21.73], [-7.552, -0.115, 21.723], [-5.247, -0.113, 21.73], [-1.903, 3.358, 21.714], [-8.596, 3.361, 21.724], [-3.056, 5.655, 21.713], [-9.748, -1.304, 21.726], [-6.4, 2.172, 21.728]]}, "structure_relaxed_in_r2scan": {"lattice_angstrom": [[0.0, 6.951, 0.0], [-10.033, -3.476, 0.0], [-1.067, -0.029, 38.921]], "species": ["B", "B", "B", "B", "B", "B", "Ni", "Ni", "Ni", "Ni", "Ni", "Ni", "Ni", "Ni", "Ni", "Ni", "Ni", "Ni", "B", "B", "B", "B", "B", "B", "Ni", "Ni", "Ni", "Ni", "Ni", "Ni", "Ni", "Ni", "Ni", "Ni", "Ni", "Ni", "Ge", "Ge", "Ge", "Ge", "Ge", "Ge", "Ge", "Ge", "Ge", "Ge", "Ge", "Ge", "Ge", "Ge", "Ge", "Ge", "Ge", "Ge", "Ge", "Ge", "Ge", "Ge", "Ge", "Ge", "Ge", "Ge", "Ge", "Ge", "Ge", "Ge", "Ge", "Ge", "Ge", "Ge", "Ge", "Ge", "Ge", "Ge", "Ge", "Ge", "Ge", "Ge", "Ge", "Ge", "Ge", "Ge", "Ge", "Ge", "Ge", "Ge", "Ge", "Ge", "Ge", "Ge", "Ge", "Ge", "Ge", "Ge", "Ge", "Ge", "Ge", "Ge", "Ge", "Ge", "Ge", "Ge", "Ge", "Ge", "Ni", "Ge", "Ge", "Ge", "Ge", "Ge", "Ge", "Ge", "Ge", "Ni", "Ni", "Ni", "Ni", "Ni", "Ni", "Ni", "Ni", "Ni", "Ni", "Ni", "Ni", "B", "B", "B", "B", "B", "B", "Ni", "Ni", "Ni", "Ni", "Ni", "Ni", "Ni", "Ni", "Ni", "Ni", "Ni", "Ni", "B", "B", "B", "B", "B", "B", "Ni", "Ni", "Ni", "Ni", "Ni", "Ni", "Ni", "Ni", "Ni", "Ni", "Ni", "Ni", "B", "B", "B", "B", "B", "B", "Ni", "Ni", "Ni", "Ni", "Ni", "Ni", "Ni", "Ni", "Ni", "Ni", "Ni", "Ni", "B", "B", "B", "B", "B", "B", "Ni", "Ni", "Ni", "Ni", "Ni", "Ni", "Ni", "Ni", "Ni", "Ni", "Ni", "Ni"], "cartesian_positions_angstrom": [[-0.326, 5.132, -16.154], [-7.009, -1.814, -16.15], [-3.667, 5.131, -16.15], [-7.018, 1.662, -16.151], [-3.668, 1.654, -16.139], [-0.325, 1.657, -16.139], [-1.995, 4.56, -15.104], [-9.826, -0.077, -15.091], [-4.205, 3.399, -15.092], [-7.54, -0.074, -15.104], [-6.485, 3.398, -15.106], [-5.336, -1.257, -15.074], [-8.695, 2.219, -15.073], [-8.679, -2.382, -15.089], [-5.349, 1.097, -15.092], [-1.998, 2.212, -15.068], [-3.13, -0.085, -15.087], [-0.861, -0.082, -15.077], [-3.674, 1.649, -14.016], [-0.321, 1.651, -14.008], [-7.028, 1.666, -14.003], [-3.664, 5.13, -14.004], [-7.001, -1.81, -14.005], [-0.333, 5.135, -13.992], [-0.805, 3.379, -12.95], [-3.19, 3.372, -12.952], [-8.664, -1.288, -12.952], [-5.368, 2.176, -12.942], [-7.491, 3.42, -12.951], [-6.537, -0.059, -12.943], [-2.004, 5.554, -12.909], [-5.323, 4.652, -12.907], [-8.7, 1.181, -12.908], [-4.135, -0.075, -12.933], [-1.999, 1.14, -12.854], [-9.906, 3.397, -12.9], [-3.825, 1.717, -11.207], [-0.144, 1.781, -11.2], [-2.006, 3.868, -11.038], [-5.309, -0.801, -11.045], [-6.048, 3.43, -11.033], [-8.686, 2.672, -11.037], [-7.959, -0.035, -11.029], [-1.892, -0.287, -10.918], [-4.058, -0.019, -8.81], [-10.007, 3.446, -8.808], [-2.013, 3.477, -8.588], [-6.006, 3.459, -8.563], [-8.045, -0.016, -8.56], [-2.009, 1.114, -7.823], [-8.046, -2.352, -7.789], [-6.005, 1.125, -7.784], [-4.009, 4.656, -7.782], [-10.045, 1.174, -7.781], [-8.027, -2.317, -5.325], [-4.013, 4.634, -5.325], [-6.02, 1.158, -5.325], [0.0, 4.634, -5.325], [-2.007, 1.158, -5.325], [-6.02, -1.158, -4.506], [-2.007, 5.793, -4.506], [-4.013, 2.317, -4.506], [-8.027, 2.317, -4.506], [0.0, 2.317, -4.506], [-6.02, -1.158, -2.048], [-2.007, 5.793, -2.048], [-4.013, 2.317, -2.048], [-8.027, 2.317, -2.048], [0.0, 2.317, -2.048], [-4.013, 0.0, -1.229], [0.0, 6.951, -1.229], [-2.007, 3.476, -1.229], [-6.02, 3.476, -1.229], [-8.027, 0.0, -1.229], [-4.013, 0.0, 1.229], [0.0, 6.951, 1.229], [-2.007, 3.476, 1.229], [-6.02, 3.476, 1.229], [-8.027, 0.0, 1.229], [-2.007, 1.158, 2.048], [-8.027, -2.317, 2.048], [0.0, 4.634, 2.048], [-4.013, 4.634, 2.048], [-6.02, 1.158, 2.048], [-2.007, 1.158, 4.506], [-8.027, -2.317, 4.506], [0.0, 4.634, 4.506], [-4.013, 4.634, 4.506], [-6.02, 1.158, 4.506], [0.0, 2.317, 5.325], [-6.02, -1.158, 5.325], [-8.027, 2.317, 5.325], [-2.007, 5.793, 5.325], [-4.013, 2.317, 5.325], [-8.024, 2.332, 7.759], [-1.967, 5.812, 7.794], [0.002, 2.312, 7.777], [-6.063, -1.122, 7.811], [-4.014, 2.335, 7.821], [-4.001, -0.01, 8.596], [-8.077, 0.048, 8.643], [-6.033, 3.494, 8.637], [-2.0, 3.517, 8.681], [0.034, -0.013, 8.7], [-8.574, 0.265, 10.875], [-0.779, 3.339, 11.003], [-3.904, -0.128, 11.095], [-9.511, 2.593, 11.105], [-3.283, 4.218, 11.176], [-5.789, 3.404, 11.145], [-1.563, 0.999, 11.216], [-6.388, 0.823, 11.253], [-7.999, -1.917, 11.422], [-9.742, 1.121, 13.012], [-1.915, 3.393, 13.049], [-9.766, -1.318, 13.012], [-0.859, -0.137, 13.076], [-3.07, 5.64, 13.084], [-3.059, 1.109, 13.082], [-4.28, 3.359, 13.131], [-6.394, 4.599, 13.102], [-5.208, -0.096, 13.103], [-8.564, 3.382, 13.1], [-7.577, -0.088, 13.156], [-6.413, 2.175, 13.16], [-1.384, 5.087, 14.106], [-1.393, 1.625, 14.11], [-4.725, 5.106, 14.154], [-4.73, 1.617, 14.169], [-8.099, 1.62, 14.162], [-8.094, -1.831, 14.165], [-0.872, 3.348, 15.206], [-9.766, 2.174, 15.214], [-1.918, -0.12, 15.216], [-3.067, 2.179, 15.236], [-3.06, 4.534, 15.23], [-9.76, -2.412, 15.214], [-6.412, -1.291, 15.249], [-4.205, -0.124, 15.268], [-5.272, 3.362, 15.281], [-7.56, 3.362, 15.251], [-6.414, 1.056, 15.264], [-8.634, -0.122, 15.264], [-1.393, 1.621, 16.287], [-8.087, -1.853, 16.306], [-8.089, 1.629, 16.305], [-4.735, 1.624, 16.312], [-4.732, 5.098, 16.311], [-1.394, 5.099, 16.29], [-9.755, 1.076, 17.384], [-6.405, 4.544, 17.393], [-3.058, 1.068, 17.389], [-7.554, -0.115, 17.394], [-4.202, 3.36, 17.407], [-0.868, -0.112, 17.372], [-8.611, 3.37, 17.396], [-5.265, -0.107, 17.406], [-1.911, 3.366, 17.369], [-6.412, 2.186, 17.398], [-3.063, 5.658, 17.385], [-9.758, -1.294, 17.383], [-8.081, 1.626, 18.462], [-4.736, 5.106, 18.466], [-1.39, 1.624, 18.454], [-1.391, 5.104, 18.454], [-8.083, -1.847, 18.456], [-4.734, 1.627, 18.461], [-3.06, 4.545, 19.537], [-9.752, -2.404, 19.54], [-6.404, 1.069, 19.546], [-0.869, 3.362, 19.529], [-7.555, 3.36, 19.54], [-4.206, -0.113, 19.545], [-1.91, -0.11, 19.534], [-8.609, -0.107, 19.541], [-5.262, 3.368, 19.546], [-9.755, 2.182, 19.539], [-6.412, -1.291, 19.538], [-3.061, 2.183, 19.539], [-1.39, 5.099, 20.621], [-8.08, -1.848, 20.62], [-4.733, 1.623, 20.623], [-4.736, 5.104, 20.619], [-1.39, 1.625, 20.62], [-8.08, 1.626, 20.617], [-6.406, 4.546, 21.689], [-3.061, 1.07, 21.69], [-9.751, 1.071, 21.691], [-4.207, 3.358, 21.687], [-0.866, -0.111, 21.695], [-7.55, -0.111, 21.682], [-5.264, -0.107, 21.695], [-1.916, 3.363, 21.681], [-8.612, 3.37, 21.682], [-3.064, 5.662, 21.682], [-9.753, -1.289, 21.689], [-6.408, 2.189, 21.689]]}}], "notes_on_the_results": {"notes": ["at hole barriers under 0.02 eV the Fermi level is inside r²SCAN's own valence band, whose holes may hold the barrier up", "the search could add or remove atoms at the chemical potentials given, as if from a reservoir, and the interface energy includes what that gained; had the two crystals been their only source, with pure elements left over, the same cells would give 0.90 J/m², or less if those elements reacted in turn"]}, "run_times": ["structure search with the learned potential PET-MAD, 6 runs (120 to 282 atoms): 548 to 1,623 s each on 16 vCPUs (AMD EPYC).", "r²SCAN relaxation in our DFT code, 3 runs (120 to 197 atoms): 121 to 483 s each on 16 vCPUs (AMD EPYC, Intel Xeon).", "r²SCAN single point in our DFT code (120 atoms): 554 s on 16 vCPUs (AMD EPYC).", "r²SCAN single point in our DFT code (139 atoms): 193 s on 16 vCPUs (AMD EPYC).", "r²SCAN relaxation in our DFT code (282 atoms): 429 s on 60 vCPUs (Intel Xeon).", "r²SCAN single point in our DFT code, 2 runs (197 to 282 atoms): 341 to 547 s each on 60 vCPUs (AMD EPYC)."]}